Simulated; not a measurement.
{"formula": "ZnIn2TiO6", "space_group": "R3", "property": "Bader charges", "method": {"name": "r²SCAN, with Bader's analysis of the density", "program": "our DFT code", "known_error": "In our tests on over 100 crystals, our DFT code's and VASP's mean charges of an element differed by 0.01 e in the median, and by about 0.3 e at most, in perchlorates, where our DFT code's match a calculation with all the electrons."}, "notes": ["A Bader charge is not an oxidation state: in a salt it's usually smaller, and in an alloy it also counts how the atoms share the space.", "Our own script averages the atoms' charges, and gives any maximum of the density on a bond between two like atoms of a non-metal or metalloid to those atoms.", "The remaining notes are on the crystal's structure and ground state.", "The gap in r²SCAN is typically 20 to 30% too narrow, by our tests."], "caution": "The crystal's structure or ground state is in some doubt; see the notes after the results.", "structure": {"cell": {"a": 5.313, "c": 14.198}, "sites": [["Zn", "3a", 0, 0, 0], ["In", "3a", 0, 0, 0.2727], ["In", "3a", 0, 0, 0.7727], ["Ti", "3a", 0, 0, 0.4857], ["O", "9b", 0, 0.3687, 0.2114], ["O", "9b", 0.0511, 0.6822, 0.0506]], "relaxed_in": "r²SCAN", "starting_structure": "a calculated one from the Alexandria database"}, "values": {"mean_charges_e": {"Zn": 1.35, "In": 1.98, "Ti": 2.33, "O": -1.27}, "mean_basin_volumes_Å3": {"Zn": 9.6, "In": 11.8, "Ti": 7.0, "O": 12.6}}, "ground_state": {"method": "r²SCAN", "program": "our DFT code", "energy_above_hull_meV_per_atom": 49, "magnetic_order": "none"}, "notes_on_the_results": {"notes": ["The remaining notes are on the crystal's structure and ground state.", "The crystal's relaxation moved far from the starting structure."]}, "run_times": {"this_property": ["Our DFT code, r²SCAN single point with Bader charges (10 atoms, 7×7×7 k-mesh): 20 s on 4 vCPUs (AMD EPYC)."]}}